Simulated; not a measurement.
{"formula": "Rb4Mn3Cl10", "space_group": "I4/mmm", "property": "effective masses", "method": {"name": "r²SCAN+U+rVV10 without spin–orbit coupling or phonons, as the bare bands' conductivity masses, averaged over each edge's carriers at 300 K", "program": "The DFT code and BoltzTraP2 26.3.1"}, "notes": ["A carrier's mass is the harmonic mean over directions.", "The distance to the next band is the least at one k-point, among the states within 0.1 eV of the edge.", "The moments are held in their order, which a real crystal may have lost at 300 K. Another order, even of nearly the same energy, can halve or double a heavy mass.", "These masses can depend strongly on the U, and with the same U two codes differed by a quarter in one of our tests. Real carriers in such a crystal may hop as small polarons, which are left out.", "The remaining notes are on the crystal's structure and ground state.", "In our tests on five chlorides and bromides, the gap in r²SCAN with a U was up to 1.5 eV too narrow.", "r²SCAN+U+rVV10 can choose the wrong magnetic order, or give one to a crystal that really has none."], "caution": "Some of these results are doubtful; see the notes after them.", "structure": {"cell": {"a": 5.033, "c": 36.095}, "sites": [["Rb", "4e", 0, 0, 0.2996], ["Rb", "4e", 0, 0, 0.4318], ["Mn", "2a", 0, 0, 0], ["Mn", "4e", 0, 0, 0.141], ["Cl", "4c", 0, 0.5, 0], ["Cl", "4e", 0, 0, 0.0698], ["Cl", "4e", 0, 0, 0.21], ["Cl", "8g", 0, 0.5, 0.1379]], "relaxed_in": "r²SCAN+U+rVV10 (U = 1.7 eV on Mn)", "starting_structure": "a calculated one from the Alexandria database"}, "values": {"electron_mass_mₑ": 1.5, "electron_masses_by_direction_mₑ": {"in the ab plane": 0.99, "along c": 43}, "electron_density_of_states_mass_mₑ": 2.3, "effective_density_of_conduction_states_at_300_K_per_cm3": 8.6e+19, "distance_to_the_next_conduction_band_of_its_spin_eV": 0.03, "hole_mass_mₑ": 5.8, "hole_masses_by_direction_mₑ": {"in the ab plane": 7.3, "along c": 4.1}, "hole_density_of_states_mass_mₑ": 4.8, "effective_density_of_valence_states_at_300_K_per_cm3": 2.6e+20, "distance_to_the_next_valence_band_of_its_spin_eV": 0.0}, "ground_state": {"method": "r²SCAN+U+rVV10", "program": "dft", "energy_above_hull_meV_per_atom": 0, "magnetic_order": "antiferromagnetic"}, "notes_on_the_results": {"notes": ["The magnetic cell is twice as large as the crystal's primitive cell. That folds the bands, so the next band can be the same one, brought from another wavevector."], "on_the_method": {"known_error": "We have no test on magnets or on bands as narrow as its holes', whose masses depend strongly on the functional and the U, and whose real carriers often hop as small polarons."}}, "run_times": {"this_property": ["r²SCAN+U+rVV10 single point with band energies, 9 runs (34 atoms, 42 k-points, spin-polarised): from 25 s (bands at 1 k-point) to 3.5 min (bands at 160 k-points) on 16 vCPUs (AMD EPYC), summing to 20 min.", "BoltzTraP2, band interpolation and Boltzmann transport (34 atoms, 36 bands, 346 irreducible k-points): 6 s on 4 vCPUs (Intel Xeon).", "Together these used 5.3 vCPU-hours."]}}